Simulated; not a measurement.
{"formula": "Sc5Ru6Sn", "space_group": "Cmmm", "property": "plasma frequency and Fermi velocity", "method": {"name": "r²SCAN", "program": "The DFT code and BoltzTraP2 26.3.1", "known_error": "In our tests on 28 metals, its plasma frequencies missed the measured ones by 13% in the median and were mostly too high, most of all in the magnets Fe and FeSn, at 1.7 and 2.6 times the measured."}, "notes": ["BoltzTraP2 interpolated the bands from 1222 irreducible k-points. The sums over the Fermi surface are at 300 K, without spin–orbit coupling. The plasma frequency is Drude's, unscreened. All electrons are taken to have one mean free path λ, which isn't calculated. Correlations that make electrons heavier are left out."], "structure": {"cell": {"a": 4.517, "b": 13.522, "c": 6.394}, "sites": [["Sc", "2a", 0, 0, 0], ["Sc", "4i", 0, 0.3345, 0], ["Sc", "4j", 0, 0.3346, 0.5], ["Ru", "4l", 0, 0.5, 0.249], ["Ru", "8n", 0, 0.1663, 0.2495], ["Sn", "2d", 0, 0, 0.5]], "relaxed_in": "r²SCAN", "starting_structure": "a calculated one from the Alexandria database"}, "values": {"plasma_frequency_eV": 4.76, "rms_fermi_velocity_1e5_m_per_s": 4.39, "resistivity_times_mean_free_path_1e-16_ohm_m2": 10.5, "lowest_plasma_frequency_eV": 4.46, "highest_plasma_frequency_eV": 5.15, "resistivity_times_mean_free_path_along_best_axis_1e-16_ohm_m2": 8.9, "resistivity_times_mean_free_path_along_worst_axis_1e-16_ohm_m2": 11.8}, "ground_state": {"method": "r²SCAN", "program": "dft", "energy_above_hull_meV_per_atom": 8, "magnetic_order": "none"}, "notes_on_the_results": {"notes": ["The plasma frequency is 5.15 eV along c, 4.63 along a and 4.46 along b, with a root mean square of 4.76. On their own k-mesh, these sums have 0.73 states per eV and atom at the Fermi level.", "The resistivity times λ is 8.90 × 10⁻¹⁶ Ω m² along c, 11.4 along a and 11.8 along b, with a harmonic mean of 10.5."]}, "run_times": {"this_property": ["r²SCAN single point with band energies, 8 runs (12 atoms, 216 k-points): from 9 s (bands at 80 k-points) to 24 s (bands at 320 k-points) on 16 vCPUs (AMD EPYC), summing to 2.6 min.", "BoltzTraP2, band interpolation and Boltzmann transport, 4 runs (12 atoms, 10 bands): from 6 s (80 irreducible k-points) to 13 s (1,222 irreducible k-points) on 4 vCPUs (AMD EPYC), summing to 33 s.", "Together these used 44 vCPU-minutes."]}}